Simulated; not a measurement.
{"formula": "MoN", "space_group": "P-6m2", "property": "dilute substitutional solute", "of": {"solute": "Ta", "on_the_site_of": "Mo"}, "method": {"name": "r²SCAN supercell, relaxed in a fixed cell and corrected for its strain", "program": "dft", "known_error": "In pure non-magnetic metals, plain r²SCAN missed 22 measured heats of solution by 0.13 eV on average and up to 0.5, 32 changes of volume by 0.6 Å³ and up to 3.8, with transition metals' the worst, and 18 bindings with a vacancy by 0.07 eV and up to 0.2, and all three heats at saturation were 0.3 to 0.7 eV too high; no compound was checked."}, "notes": ["One atom of Ta took the place of one of Mo in a supercell of 64 atoms that repeats every 9.5 Å, and the atoms were relaxed in the fixed cell."], "caution": "The crystal's structure or ground state is in some doubt; see the notes after the results.", "values": {"replaces": "Mo", "heat_of_solution_from_its_element_eV": -1.88, "chemical_potential_of_the_replaced_atom_for_that_heat_from_its_element_eV": 0.0, "heat_of_solution_at_saturation_eV": -0.25, "change_of_volume_Å3_per_solute_atom": 1.5}, "structure": {"cell": {"a": 2.862, "c": 2.84}, "sites": [["Mo", "1a", 0, 0, 0], ["N", "1d", "1/3", "2/3", 0.5]], "relaxed_in": "r²SCAN", "starting_structure": "a calculated one from the Open Quantum Materials Database"}, "ground_state": {"method": "r²SCAN", "program": "dft", "energy_above_hull_meV_per_atom": 140, "magnetic_order": "none"}, "notes_on_the_results": {"notes": ["Its heat of solution on Mo is −1.88 eV, counted from bcc Ta (space group Im-3m), so dissolving it gives off heat. By these energies the host lies above a mixture of other phases, and so can't grow in equilibrium. The conditions that those would set stand in for its growth, with a chemical potential, counted from the element at 0 K, of 0.00 eV for Mo. At saturation the heat on Mo is −0.25 eV, with chemical potentials, counted from the elements at 0 K, of −1.63 eV for Ta and 0.00 eV for Mo, in equilibrium with elemental Mo, solid Mo₅N₆ (structure by analogy) and solid TaN from the Materials Project. That heat depends on how stable solid Mo₅N₆ really is, for which only a predicted structure was used. With little or no cost even then, it may dissolve far beyond the dilute limit, or form a compound that isn't listed. The other elements' sites weren't calculated, and may be cheaper. The host lies 140 meV per atom above its competing phases of other formulas, and is taken as level with them for the chemical potentials, which is a convention: setting them by the host and some of those phases could move a heat by many times that much.", "Relaxing moves the nearest atoms: 6 N by 0.02 Å inwards. The Ta stays on the site, and as nearest neighbours has 6 N at 2.16 Å. By the cell's stress and the host's bulk modulus, each atom of Ta would swell the crystal by 1.5 Å³, or 15% of a mean atom's volume. The Ta has next to no moment.", "No site between the atoms was calculated. The cell was relaxed again after the Ta had been pushed 0.3 Å off its place, so that no symmetry could hold it. That gained no more than 0.02 eV. A lower form may still have been missed. Zero-point motion and the entropy of vibrations are left out.", "The remaining notes are on the crystal's structure and ground state.", "Another structure of this formula, a measured one (COD 1532798) in space group P6_3mc, lies 107 meV per atom below the crystal."]}, "run_times": {"this_property": ["Choice of a supercell: 4 s on 16 vCPUs (AMD EPYC).", "r²SCAN single point (2 atoms, 6,912 k-points): 7 s on 4 vCPUs (Intel Xeon 6975P-C).", "r²SCAN single point, 2 runs (2 atoms, 6,912 k-points): 12 to 14 s each on 4 vCPUs (AMD EPYC).", "r²SCAN single point, 2 runs (64 atoms): 39 s (3×3×3 k-mesh, spin-polarised) and 80 s (6×6×6 k-mesh) on 16 vCPUs (AMD EPYC).", "r²SCAN relaxation in a fixed cell, 3 runs (64 atoms, 3×3×3 k-mesh): from 25 s (4 steps) to 53 s (6 steps) on 16 vCPUs (AMD EPYC), summing to 1.8 min.", "Together these used 64 vCPU-minutes.", "Its runs, timed or not, include those on the perfect crystal, but not any shared ones behind its elements' energies and its competing phases."]}}